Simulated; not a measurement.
{"formula": "ScMgCu", "space_group": "P-62m", "property": "plasma frequency and Fermi velocity", "method": {"name": "r²SCAN", "program": "The DFT code and BoltzTraP2 26.3.1", "known_error": "In our tests on 28 metals, its plasma frequencies missed the measured ones by 13% in the median and were mostly too high, most of all in the magnets Fe and FeSn, at 1.7 and 2.6 times the measured."}, "notes": ["BoltzTraP2 interpolated the bands from 120 irreducible k-points. The sums over the Fermi surface are at 300 K, without spin–orbit coupling. The plasma frequency is Drude's, unscreened. All electrons are taken to have one mean free path λ, which isn't calculated. Correlations that make electrons heavier are left out."], "values": {"plasma_frequency_eV": 4.02, "rms_fermi_velocity_1e5_m_per_s": 3.76, "resistivity_times_mean_free_path_1e-16_ohm_m2": 12.6, "lowest_plasma_frequency_eV": 3.53, "highest_plasma_frequency_eV": 4.87, "resistivity_times_mean_free_path_along_best_axis_1e-16_ohm_m2": 7.99, "resistivity_times_mean_free_path_along_worst_axis_1e-16_ohm_m2": 17.8}, "structure": {"cell": {"a": 7.192, "c": 3.736}, "sites": [["Sc", "3f", 0.4116, 0, 0], ["Mg", "3g", 0.7487, 0, 0.5], ["Cu", "1a", 0, 0, 0], ["Cu", "2d", "1/3", "2/3", 0.5]], "relaxed_in": "r²SCAN", "starting_structure": "a calculated one from the Open Quantum Materials Database"}, "ground_state": {"method": "r²SCAN", "program": "dft", "energy_above_hull_meV_per_atom": 42, "magnetic_order": "none"}, "notes_on_the_results": {"notes": ["The plasma frequency is 3.53 eV in the ab plane and 4.87 along c, with a root mean square of 4.02. On their own k-mesh, these sums have 0.82 states per eV and atom at the Fermi level.", "The resistivity times λ is 17.8 × 10⁻¹⁶ Ω m² in the ab plane and 7.99 along c, with a harmonic mean of 12.6."]}, "run_times": {"this_property": ["r²SCAN single point with band energies, 2 runs (9 atoms, 396 k-points): 22 s (bands at 56 k-points) and 30 s (bands at 120 k-points) on 4 vCPUs (AMD EPYC).", "r²SCAN single point with band energies (9 atoms, 396 k-points, bands at 320 k-points): 18 s on 16 vCPUs (AMD EPYC).", "BoltzTraP2, band interpolation and Boltzmann transport, 2 runs (9 atoms, 6 bands): 4 s (56 irreducible k-points) and 4 s (120 irreducible k-points) on 4 vCPUs (Intel Xeon).", "Together these used 8.8 vCPU-minutes."]}}